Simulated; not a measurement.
{"property": "adsorption energy", "adsorbate": "MeOH", "adsorbate_name": "methanol", "adsorbate_formula": "CH4O", "surface": "bare Ir(111)", "series": ["Adsorption of water and the alcohols, ROH, on bare Ir(111), changing the group R", "Adsorption of MeOH on the close-packed faces of bare metals, changing the metal"], "definition": "The energy of the slab with one adsorbate, less those of the relaxed clean slab and the free adsorbate, so that a negative one means binding. It has no zero-point, thermal or spin–orbit term.", "method": "Plane-wave PAW DFT, with a dipole correction and Gaussian smearing of 0.2 eV, extrapolated to none. r²SCAN+rVV10 relaxed the slabs at a cutoff of 570 eV with a shifted 2×2 mesh, and their energies are single points with a shifted 3×3 mesh. rev-vdW-DF2, vdW-DF2 and RPBE each relaxed the lowest structure and its references again, with no search of its own (so a looser form may be lower in it) and with the slab scaled to its own lattice, at 510 eV (570 for vdW-DF2). The free adsorbate is in a box, at Γ with 0.01 eV of smearing. The DFT code's cutoffs are the middle of a smooth edge, and its single points have its search for lower electronic states. The slab's runs have no spin.", "slab": "The slab was cut from the bulk crystal, with 4 atomic layers. The lowest 2 are held at the bulk's places. Its cell has 64 Ir, and one adsorbate on one side, which is 0.98 per nm².", "search": "The learned potential PET-MAD with D3 and another learned potential proposed poses from 208 starts and 48 further moves. DFT took a few steps in 10 trials, and went on to relax 4. The search was for the whole molecule, and didn't look for its reactions, whose products may lie much lower. Starts were put in contact, so a barrier may lie between the gas and a structure here.", "known_errors": "Against 16 measured energies of NH₃ and small organic molecules on Cu, Ag, Au and Pt, r²SCAN+rVV10 failed our check. It missed them by 0.22 eV on average (31% of their mean), always binding too strongly, and changes between like cases by 0.22 eV (42%). The other methods' errors in the energies were 11% in rev-vdW-DF2, 34% in vdW-DF2 and 55% in RPBE (4 cases). Against the RPA on its own structures, on Cu, Ru, Mo and TiN, r²SCAN+rVV10 bound molecules more strongly by 0.42 eV on average (44%, in 38 cases), and atoms and radicals by 0.45 eV (12%, in 17). rev-vdW-DF2 did so by 21% and 13%. In 70 random cases, two searches that were at least as thorough as this one differed by over 0.05 eV in five (by up to 1.2 eV, or about 50%), and in a sixth only one of them found a minimum with the molecule whole. So a lower structure is missed in a few per cent or more. In 25 cases, 1.3 to 2 times the area moved the energy by 0.02 eV on average (1%), and 0.19 at most. On ten metallic faces two more held layers moved CO's and O's energies by 0.06 eV on average (2%), and by 0.13 at most. ", "adsorption_energy_eV": {"r²SCAN+rVV10": -0.85, "rev-vdW-DF2": -0.68, "vdW-DF2": -0.49, "RPBE": -0.09}, "agreement": "The 4 functionals agree on the sign. They span 0.76 eV, or 89% of r²SCAN+rVV10's value.", "in_r²SCAN+rVV10": {"geometry": {"about": "A bond here is a distance within 0.4 Å of the sum of two covalent radii, or 0.3 Å with H.", "binding": "Its O is bonded to 1 Ir of the surface.", "bonds_to_the_surface": {"adsorbate O (which had bonds to 1 C and 1 H) to surface Ir": {"ang": [2.23], "bond_index_ICOBI": [0.23]}}, "height_of_its_lowest_O_over_the_outermost_Ir_ang": 2.27, "its_most_changed_bonds_free_and_adsorbed_ang": {"C–O": [[1.42, 1.444]], "O–H": [[0.96, 0.969]], "C–H": [[1.095, 1.09], [1.095, 1.094], [1.088, 1.088]]}, "angles_free_and_adsorbed_deg": {"at its bonded O": [[108.1], [109.4]]}, "largest_move_in_the_slab_but_for_H_ang": {"Ir": 0.05}, "shortest_distance_to_its_periodic_images_ang": 8.06}, "parts_of_the_energy_eV": {"straining_the_slab": 0.03, "straining_the_adsorbate": 0.02, "joining_the_two_in_those_shapes": -0.9}, "rVV10's_term_within_the_whole_eV": -0.27, "bader_charges_e": {"net_on_the_adsorbate's_atoms": 0.09, "at_its_closest_bonds_before_and_after": {"adsorbate O (which had bonds to 1 C and 1 H)": [-1.11, -1.1], "surface Ir": [-0.07, 0.12]}}, "dipole_of_the_free_adsorbate_debye": 1.6, "work_function_clean_and_covered_eV": [5.63, 4.72], "d_band_centre_of_the_clean_site_from_the_fermi_level_eV": {"Ir": -2.32}, "vibrations": {"about": "Harmonic and unscaled. The slab is fixed. Modes against the surface are rough, and those under 100 cm⁻¹ aren't listed.", "free_per_cm": [3829, 3113, 3035, 2982, 1507, 1494, 1472, 1373, 1172, 1082, 1041, 301], "adsorbed_per_cm": [3669, 3131, 3091, 2996, 1476, 1467, 1445, 1332, 1159, 1072, 978, 563, 293, 208, 192], "change_of_zero_point_energy_on_adsorption_eV": 0.06}, "structure": {"about": "In Å, from the slab's nearest atom, with z along the outward normal.", "cell_ang": [[10.844, 0.0, 0.0], [-5.422, 9.391, 0.0], [0.0, 0.0, 24.0]], "adsorbate": ["C -1.00 0.43 3.03", "O 0.08 -0.10 2.23", "H -1.95 -0.02 2.74", "H -0.77 0.24 4.08", "H -1.02 1.50 2.83", "H 0.14 -1.06 2.36"], "nearest_atoms_of_the_slab": ["Ir 0.00 0.00 0.00", "Ir -2.73 -0.01 -0.05", "Ir 1.37 -2.37 -0.05", "Ir -1.36 2.36 -0.05", "Ir -1.37 -2.36 -0.05", "Ir 2.73 -0.01 -0.05", "Ir 1.36 2.36 -0.05", "Ir -4.07 -2.35 -0.05", "Ir -4.07 2.34 -0.05", "Ir 0.00 -4.70 -0.05"]}}, "as_the_other_functionals_relaxed_it": {"rev-vdW-DF2": {"lattice_longer_by_percent": 0.6, "bond_from_its_O_to_Ir_ang": 2.26}, "vdW-DF2": {"lattice_longer_by_percent": 4.0, "bond_from_its_O_to_Ir_ang": 2.41}, "RPBE": {"lattice_longer_by_percent": 1.4, "bond_from_its_O_to_Ir_ang": 2.46}}, "orbital_levels_from_the_vacuum_eV": {"about": "An empty level within 1.2 eV of the vacuum is left out.", "r²SCAN+rVV10": {"free_adsorbate": {"highest_filled": -6.6}}}, "runs_below": "They are those on the slab with its adsorbate, and any that ran out of memory. The references' had like inputs, and are left out with their warnings. The first steps were stopped after six on purpose, which the DFT code can call a failure.", "run_times": ["relaxations with a learned potential, and not DFT (70 atoms): 28 s on one shared H100.", "search for poses with the learned potential PET-MAD-S 1.6.0 and D3 (70 atoms): 578 s on 16 vCPUs (Intel Xeon).", "r²SCAN+rVV10 first steps from several poses in the DFT code, 3 runs (70 atoms): 464 to 1,027 s each on 8 vCPUs (AMD EPYC).", "r²SCAN+rVV10 relaxation, 4 runs (70 atoms): 219 to 354 s each on 8 vCPUs (AMD EPYC).", "r²SCAN+rVV10 forces at displaced structures, for vibrations, in the DFT code (70 atoms): 2,576 s on 8 vCPUs (AMD EPYC).", "r²SCAN+rVV10 single point (70 atoms): 793 s on 8 vCPUs (AMD EPYC).", "rev-vdW-DF2 relaxation (70 atoms): 152 s on 8 vCPUs (AMD EPYC).", "rev-vdW-DF2 single point (70 atoms): 117 s on 8 vCPUs (AMD EPYC).", "vdW-DF2 relaxation (70 atoms): 434 s on 8 vCPUs (AMD EPYC).", "vdW-DF2 single point (70 atoms): 184 s on 8 vCPUs (AMD EPYC).", "RPBE relaxation (70 atoms): 350 s on 8 vCPUs (AMD EPYC).", "RPBE single point (70 atoms): 178 s on 8 vCPUs (AMD EPYC)."]}